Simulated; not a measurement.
{"subject": "A step of wet etching: the Ti–N bond of Ti(NH₂)₃–NHTi(NH₂)₃, attacked in water by F⁻, with 3 further water molecules", "context": "The cluster is a free molecule that stands for one site of a nitrogen-rich nitride of Ti, with no lattice to hold it. A metal starts with at most four neighbours here, fewer than it has in many solids, and so may react far more easily than its film. Its levels include its uptake of water, which is taken to be fast, so they aren't like for like with a nonmetal's. It can take up only the case's own few waters, which it shares with any second metal, so it may still have too few. The etchant is met in ammonium fluoride and buffered HF. Clusters and etchants are crossed systematically, so this needn't be a workable etch, and one step's rate isn't a film's etch rate.", "cluster_smiles": "[NH2][Ti]([NH2])([NH2])[NH:2][Ti:1]([NH2])([NH2])[NH2]", "etchant_smiles": "[F-:3]", "numbered_atoms": "1 is the centre, 2 leaves it, and 3 or an atom like it attacks. Protons on N, O, S and halogens are free to move, so the names are of the starting forms.", "total_charge": -1, "method": {"search": "A learned potential (OrbMol-v2), with a correction for the solvent that we fitted to DFT, searched at random for the complexes, intermediates and saddles, with protons passing directly or by way of the other molecules. It kept only paths on which the named etchant breaks the named bond, though a water may bind the centre too, and which leave the cluster's other bonds whole. So an attack by another of the molecules, on another bond or on a capping group may be faster. It also left out structures with a further bridge to a metal, which can be much lower. Most of that search ran on a quicker network that we taught to copy the potential, which then refined the lowest. A second search tried more of the waters on each metal, and other ways of sharing them and their protons, at the minima and saddles of the likelier paths, and a third did so again at those that then seemed to decide the barrier. DFT converged those that seemed clearly lower, and ωB97M-V chose among them. B3LYP-D4 binds each of a metal's ligands about 10 kJ/mol more weakly than ωB97M-V. That, and its liking for H₃O⁺, were then allowed for in choosing those forms, the paths and the side wells. All structures are closed shells, so no path by way of radicals, or of the solid's own electrons and holes, was searched.", "structures_and_vibrations": "B3LYP-D4 in PySCF, in a C-PCM continuum of water with SMD's radii (but at least 2 Å for metals), then converged the lowest candidates, followed each saddle downhill to both its ends by relaxations in short steps, and gave the vibrations, by differences of its forces. Its basis is def2-SVP on H to F, and def2-TZVP on heavier atoms without the main groups' f functions, with diffuse functions on N, chalcogens and halogens. Every structure, vibration and energy here is from DFT or beyond. ", "energies": "Final energies are single points by PySCF, in the def2-TZVPD basis with density fitting, in SMD's continuum of water at 25 °C, with SMD18's radii for Br and I and at least 2 Å for each metal. Elements past Kr have def2's scalar-relativistic core potentials, and there is no other relativity, no spin–orbit coupling and no counterpoise correction. The second continuum is C-PCM, with 1.2 times the van der Waals radii (1.32 Å for H, and at least 2.4 Å for metals) and no surface tensions. The values in a vacuum are on the same structures. There most ions with two or more negative charges don't bind their last electrons, which only the basis holds in. CCSD(T) is a composite estimate of its basis limit in a vacuum, with ωB97M-V's solvation energy added: Hartree–Fock in quadruple zeta, MP2's correlation extrapolated from triple and quadruple zeta (both by PySCF), and Psi4's DLPNO-CCSD(T) less its local MP2 in triple zeta, with its normal cut-offs, but for a tight one on pairs and looser ones on triples. The bases are jun-cc-pV(n+d)Z for H, B to F and Al to Cl, cc-pwCVnZ for the d block, and aug-cc-pwCVnZ less its highest diffuse shell for the heavier p block, with core potentials from Cu on. The d block's outer cores and the heavier p block's d shells are correlated, and other cores are frozen. On 14 small reactions of ours, the local approximation was 0.014 eV (0.6% of their mean size) from canonical CCSD(T) on average, and at most 0.04 eV (3%), and bound every complex a little too weakly.", "charges_and_bond_orders": "Charges, Wiberg's bond orders (both in intrinsic atomic orbitals) and frontier levels are ωB97M-V's in SMD. Atoms are numbered by their lines in that point's own structure, and angles are in degrees.", "free_energies": "A free energy adds to each method's energy the zero-point and thermal terms of a rigid rotor and harmonic oscillator, with Grimme's free-rotor entropy for soft modes, at 1 mol/L. Each state is the lowest arrangement that was found for it, with no symmetry number or entropy of conformers, so values are for one bond. Changes of conformer and of hydrogen bonds, the moves of protons away from an intermediate's centre or within the reactants' and products' complexes, and a metal's uptake of water are all taken to be fast.", "barriers_and_rates": "The barrier is the largest rise in free energy along the path, from the separate reactants, their complex, or any intermediate that is reached before that rise's top. B3LYP-D4, with estimated thermal terms, judges which minima off the path are so reached. But where such a minimum seemed deep enough to raise the barrier, and its way in lay within about 30 kJ/mol of that top, ωB97M-V at 25 °C settles it for all methods. Every method's barrier is along the path that is lowest by ωB97M-V, which needn't be its own lowest. Rates are Eyring's, with no tunnelling or recrossing. The continuum is that of pure water at 25 °C at every temperature, which is a rough stand-in for a hot or concentrated bath, and its own entropy is counted in the energy. Bringing molecules together costs a gas's entropy here, so a barrier from the separate reactants probably grows too fast with temperature, by roughly 15 kJ/mol in 100 K, and these rates give no reliable activation energy."}, "known_errors": "These calculations missed their check against measurements, in every method. On 31 measured rates of molecules in water, ωB97M-V's barriers are 13 kJ/mol (17%) off on average, which is over a hundredfold in rate. It orders 49 of 53 clearly different pairs of molecules' rates rightly, but its differences are about as far off as the measured ones are large. Against 19 etch rates of Si, Ge and their compounds, each taken as one site's barrier, it's 27 kJ/mol (30%) off, and orders only 16 of 21 clear pairs rightly, so it doesn't predict selectivities. Its 22 activation energies are 30 kJ/mol (51%) too low on average. No molecule tested an oxidation, fluoride's attack on Si, or any bond of Si or Ge but Si–O, and nothing tested HfO₂, ZrO₂, a low-k film or any III–V compound but AlN. For metals, ωB97M-V's barriers are 15 kJ/mol (29%) too low on average for eight exchanges on dissolved Al and Ga. Against nine etch rates of metals' oxides they are 44 (54%) too low, and order only 8 of 14 clear pairs rightly. In our own tests, three new searches in place of the one, with an earlier and less thorough way of following them up, moved 102 barriers by 4 kJ/mol (6%) on average, 13 of them by over 10, and by at most 26. Converging and vibrating the structures again in a triple-zeta basis on every atom moved 21 smaller cases' barriers by 1.2 kJ/mol (1.4%) on average, and by at most 4. The forces leave out the grid's response. Adding it, on a finer grid, moved 34 structures' free energies by 0.3 kJ/mol on average (0.4% of a typical barrier), and by at most 3.", "separate_reactants": {"about": "The zero of every level is the cluster alone at 1 mol/L, and the etchant together with its waters at 1 mol/L, each in the continuum. The cluster's form has N(Ti)(Ti) and NH₃(Ti) in place of the named form's NH(Ti)(Ti) and NH₂(Ti), since none was found that is clearly lower by ωB97M-V. Its metal has taken up no more water there, so the other levels include any that it then binds.", "cluster": {"centre": "Ti6", "centre's_charge": 1.23, "centre's_neighbours": [{"atoms": "Ti6–N5", "group": "N(Ti), which leaves", "length_ang": 1.759, "bond_order": 1.61, "charge": -0.86, "hydrogen_bonds_accepted": 0}, {"atoms": "Ti6–N7", "group": "NH₂", "length_ang": 1.918, "bond_order": 0.99, "charge": -0.95, "hydrogen_bonds_accepted": 0, "angle_from_the_leaving_atom": 112}, {"atoms": "Ti6–N8", "group": "NH₃", "length_ang": 2.16, "bond_order": 0.41, "charge": -0.79, "hydrogen_bonds_accepted": 0, "angle_from_the_leaving_atom": 105}, {"atoms": "Ti6–N9", "group": "NH₂", "length_ang": 1.919, "bond_order": 0.99, "charge": -0.95, "hydrogen_bonds_accepted": 0, "angle_from_the_leaving_atom": 112}], "highest_filled_eV": -8.664, "lowest_empty_eV": 0.564, "imaginary_modes_counted_as_real_per_cm": ["62i"]}, "etchant_with_its_waters": {"molecules": "F⁻ + 3 H₂O", "highest_filled_eV": -11.043, "imaginary_modes_counted_as_real_per_cm": ["44i"]}}, "mechanism": "binding first: the metal takes a new group, beside its waters or in place of one, and the bond breaks afterwards", "lowest_path_found": [{"point": "the reactants' complex", "molecules": "Ti₂H₁₉N₇O₃ + F⁻", "free_energy_at_25_C_kJ_per_mol": {"ωB97M-V": -273.2, "PBE0-D3(BJ)": -255.3, "r²SCAN-D4": -276.6, "LC-ωPBE-D3(BJ)": -297.8, "ωB97M-V in C-PCM": -235.8}, "energy_without_thermal_terms_by_ωB97M-V_kJ_per_mol": -393.4, "centre": "Ti6", "centre's_charge": 1.3, "centre's_neighbours": [{"atoms": "Ti6–N5", "group": "NH₂(Ti), which leaves", "length_ang": 2.131, "bond_order": 0.49, "charge": -0.96, "hydrogen_bonds_accepted": 0}, {"atoms": "Ti6–N7", "group": "NH₂", "length_ang": 1.933, "bond_order": 0.98, "charge": -0.95, "hydrogen_bonds_accepted": 0, "angle_from_the_leaving_atom": 138}, {"atoms": "Ti6–N8", "group": "NH₃", "length_ang": 2.231, "bond_order": 0.36, "charge": -0.79, "hydrogen_bonds_accepted": 0, "angle_from_the_leaving_atom": 79}, {"atoms": "Ti6–N9", "group": "NH₃", "length_ang": 2.209, "bond_order": 0.38, "charge": -0.8, "hydrogen_bonds_accepted": 0, "angle_from_the_leaving_atom": 81}, {"atoms": "Ti6–O11", "group": "O", "length_ang": 1.671, "bond_order": 1.83, "charge": -0.78, "hydrogen_bonds_accepted": 0, "angle_from_the_leaving_atom": 114}]}, {"point": "saddle 1", "what": "Between the two ends of its descents, Ti6–F10 forms.", "unstable_mode_per_cm": "70i", "that_mode_mostly_changes": ["Ti6–F10"], "free_energy_at_25_C_kJ_per_mol": {"ωB97M-V": -249.8, "PBE0-D3(BJ)": -231.9, "r²SCAN-D4": -254.6, "LC-ωPBE-D3(BJ)": -274.8, "ωB97M-V in C-PCM": -207.6}, "energy_without_thermal_terms_by_ωB97M-V_kJ_per_mol": -376.8, "centre": "Ti6", "centre's_charge": 1.29, "centre's_neighbours": [{"atoms": "Ti6–N5", "group": "NH₂(Ti), which leaves", "length_ang": 2.125, "bond_order": 0.5, "charge": -0.95, "hydrogen_bonds_accepted": 0}, {"atoms": "Ti6–N7", "group": "NH₂", "length_ang": 1.935, "bond_order": 0.97, "charge": -0.94, "hydrogen_bonds_accepted": 0, "angle_from_the_leaving_atom": 97}, {"atoms": "Ti6–N8", "group": "NH₃", "length_ang": 2.244, "bond_order": 0.33, "charge": -0.81, "hydrogen_bonds_accepted": 0, "angle_from_the_leaving_atom": 79}, {"atoms": "Ti6–N9", "group": "NH₃", "length_ang": 2.205, "bond_order": 0.37, "charge": -0.81, "hydrogen_bonds_accepted": 0, "angle_from_the_leaving_atom": 150}, {"atoms": "Ti6–F10", "group": "F", "length_ang": 3.085, "bond_order": 0.04, "charge": -0.83, "hydrogen_bonds_accepted": 2, "angle_from_the_leaving_atom": 96}, {"atoms": "Ti6–O11", "group": "O", "length_ang": 1.667, "bond_order": 1.86, "charge": -0.76, "hydrogen_bonds_accepted": 0, "angle_from_the_leaving_atom": 103}]}, {"point": "intermediate 1", "what": "an intermediate with the bond whole, and a new group other than water on the metal", "molecules": "Ti₂H₁₉N₇O₃F⁻", "free_energy_at_25_C_kJ_per_mol": {"ωB97M-V": -303.3, "PBE0-D3(BJ)": -277.8, "r²SCAN-D4": -305.0, "LC-ωPBE-D3(BJ)": -321.8, "ωB97M-V in C-PCM": -262.1}, "energy_without_thermal_terms_by_ωB97M-V_kJ_per_mol": -417.4, "centre": "Ti6", "centre's_charge": 1.33, "centre's_neighbours": [{"atoms": "Ti6–N5", "group": "NH₂(Ti), which leaves", "length_ang": 2.178, "bond_order": 0.45, "charge": -0.96, "hydrogen_bonds_accepted": 0}, {"atoms": "Ti6–N7", "group": "NH₂", "length_ang": 1.965, "bond_order": 0.89, "charge": -0.97, "hydrogen_bonds_accepted": 0, "angle_from_the_leaving_atom": 94}, {"atoms": "Ti6–N8", "group": "NH₃", "length_ang": 2.292, "bond_order": 0.3, "charge": -0.81, "hydrogen_bonds_accepted": 0, "angle_from_the_leaving_atom": 78}, {"atoms": "Ti6–N9", "group": "NH₃", "length_ang": 2.68, "bond_order": 0.13, "charge": -0.84, "hydrogen_bonds_accepted": 0, "angle_from_the_leaving_atom": 80}, {"atoms": "Ti6–F10", "group": "F", "length_ang": 1.937, "bond_order": 0.53, "charge": -0.66, "hydrogen_bonds_accepted": 0, "angle_from_the_leaving_atom": 152}, {"atoms": "Ti6–O11", "group": "O", "length_ang": 1.687, "bond_order": 1.74, "charge": -0.79, "hydrogen_bonds_accepted": 1, "angle_from_the_leaving_atom": 100}], "imaginary_modes_counted_as_real_per_cm": ["15i"]}, {"point": "held point 1", "what": "No lower saddle was found for this part, in which Ti6–N5 breaks. In its place this is the structure relaxed with N5–Ti6 held apart, from which DFT falls to the bonded side when it's let go.", "force_left_on_that_bond_eV_per_ang": 0.05, "free_energy_at_25_C_kJ_per_mol": {"ωB97M-V": -265.4, "PBE0-D3(BJ)": -245.9, "r²SCAN-D4": -273.7, "LC-ωPBE-D3(BJ)": -282.6, "ωB97M-V in C-PCM": -230.8}, "energy_without_thermal_terms_by_ωB97M-V_kJ_per_mol": -375.3, "centre": "Ti6", "centre's_charge": 1.33, "centre's_neighbours": [{"atoms": "Ti6–N5", "group": "NH₂(Ti), which leaves", "length_ang": 3.688, "bond_order": 0, "charge": -1.05, "hydrogen_bonds_accepted": 0}, {"atoms": "Ti6–N7", "group": "NH₂", "length_ang": 1.947, "bond_order": 0.93, "charge": -0.96, "hydrogen_bonds_accepted": 0, "angle_from_the_leaving_atom": 71}, {"atoms": "Ti6–N8", "group": "NH₃", "length_ang": 2.23, "bond_order": 0.34, "charge": -0.82, "hydrogen_bonds_accepted": 0, "angle_from_the_leaving_atom": 80}, {"atoms": "Ti6–N9", "group": "NH₃", "length_ang": 2.197, "bond_order": 0.38, "charge": -0.81, "hydrogen_bonds_accepted": 0, "angle_from_the_leaving_atom": 87}, {"atoms": "Ti6–F10", "group": "F", "length_ang": 1.911, "bond_order": 0.56, "charge": -0.64, "hydrogen_bonds_accepted": 0, "angle_from_the_leaving_atom": 65}, {"atoms": "Ti6–O11", "group": "O", "length_ang": 1.667, "bond_order": 1.83, "charge": -0.78, "hydrogen_bonds_accepted": 0, "angle_from_the_leaving_atom": 171}], "other_imaginary_modes_counted_as_real_per_cm": ["28i"]}, {"point": "the products' complex", "molecules": "TiH₁₂N₄O₂ + TiH₇N₃OF⁻", "free_energy_at_25_C_kJ_per_mol": {"ωB97M-V": -289.9, "PBE0-D3(BJ)": -265.9, "r²SCAN-D4": -293.7, "LC-ωPBE-D3(BJ)": -305.6, "ωB97M-V in C-PCM": -251.3}, "energy_without_thermal_terms_by_ωB97M-V_kJ_per_mol": -403.9, "centre": "Ti6", "centre's_charge": 1.3, "centre's_neighbours": [{"atoms": "Ti6–N5", "group": "NH₃(Ti), which leaves", "length_ang": 6.339, "bond_order": 0, "charge": -0.79, "hydrogen_bonds_accepted": 0}, {"atoms": "Ti6–N7", "group": "NH₂", "length_ang": 1.957, "bond_order": 0.86, "charge": -1.0, "hydrogen_bonds_accepted": 0}, {"atoms": "Ti6–N8", "group": "NH₂", "length_ang": 1.958, "bond_order": 0.88, "charge": -0.99, "hydrogen_bonds_accepted": 0}, {"atoms": "Ti6–N9", "group": "NH₃", "length_ang": 2.444, "bond_order": 0.19, "charge": -0.83, "hydrogen_bonds_accepted": 0}, {"atoms": "Ti6–F10", "group": "F", "length_ang": 1.913, "bond_order": 0.53, "charge": -0.63, "hydrogen_bonds_accepted": 1}, {"atoms": "Ti6–O11", "group": "O", "length_ang": 1.705, "bond_order": 1.62, "charge": -0.82, "hydrogen_bonds_accepted": 2}]}], "barrier": {"at_25_C_kJ_per_mol": {"ωB97M-V": 37.9, "PBE0-D3(BJ)": 31.9, "r²SCAN-D4": 31.3, "LC-ωPBE-D3(BJ)": 39.2, "ωB97M-V in C-PCM": 31.3}, "range_over_the_methods_kJ_per_mol": 7.9, "that_range_as_percent_of_ωB97M-V's_barrier": 21, "by_ωB97M-V_it_runs": "from intermediate 1 to held point 1", "its_parts_by_ωB97M-V_kJ_per_mol": {"energy_in_a_vacuum": 8.2, "the_continuum": 33.9, "zero_point_energy": -5.6, "thermal_enthalpy": -1.4, "minus_T_times_entropy": 2.8}, "the_same_rise_by_the_structures'_B3LYP-D4_kJ_per_mol": 30.9}, "rates": [{"celsius": 25, "barrier_by_ωB97M-V_kJ_per_mol": 37.9, "log10_of_the_rate_per_second_with_1_mol_per_L_of_etchant": {"ωB97M-V": 6.2, "PBE0-D3(BJ)": 7.2, "r²SCAN-D4": 7.3, "LC-ωPBE-D3(BJ)": 5.9, "ωB97M-V in C-PCM": 7.3}}, {"celsius": 80, "barrier_by_ωB97M-V_kJ_per_mol": 38.5, "log10_of_the_rate_per_second_with_1_mol_per_L_of_etchant": {"ωB97M-V": 7.2, "PBE0-D3(BJ)": 8.1, "r²SCAN-D4": 8.1, "LC-ωPBE-D3(BJ)": 7.0, "ωB97M-V in C-PCM": 8.1}}], "net_reaction": {"about": "That bond's reaction with the neutral reagent, between separate molecules in the continuum with no explicit water, each at 1 mol/L but for water, which is pure. The form of [NH2][Ti]([NH2])([NH2])[NH][Ti]([NH2])([NH2])[NH2] that is used has N(Ti)(Ti) and NH₃(Ti) in place of the named form's NH(Ti)(Ti) and NH₂(Ti), since none was found that is clearly lower by ωB97M-V. Against eight measured equilibria, ωB97M-V's net reactions are 28 kJ/mol (109%) too favourable for the four in which HF replaces a borate's OH, and 6 (47%) off on average for the rest. Against the NBS tables (Wagman et al., J. Phys. Chem. Ref. Data 11, Suppl. 2, 1982), ωB97M-V in SMD hydrates a lone HF 14 kJ/mol (43%) too weakly, and a water 4 kJ/mol (16%) too strongly, which by itself makes the side with HF too high.", "smiles": "F + [NH2][Ti]([NH2])([NH2])[NH][Ti]([NH2])([NH2])[NH2] >> [NH2][Ti]([NH2])([NH2])[F] + [NH2][Ti]([NH2])([NH2])[NH2]", "free_energy_at_25_C_kJ_per_mol": {"ωB97M-V": -100.0, "PBE0-D3(BJ)": -91.4, "r²SCAN-D4": -94.9, "LC-ωPBE-D3(BJ)": -103.6, "CCSD(T)": -54.6, "ωB97M-V in C-PCM": -99.6}, "energy_without_thermal_terms_by_ωB97M-V_kJ_per_mol": -80.8}, "starts_in_the_search": 12561, "doubts": ["Some of these results are doubtful; see the notes after them."], "series": ["M(NH₂)₃–NHM(NH₂)₃, in which what changes is the element M", "Ti(NH₂)₃–NHTi(NH₂)₃ with each etchant"], "structures_ang": {"the separate cluster": ["N 2.325 -2.134 0.810", "Ti 0.599 -1.329 1.126", "N 0.876 0.056 2.472", "N -0.730 -2.518 1.861", "N -0.024 -0.660 -0.457", "Ti -0.499 0.950 -0.985", "N 0.968 2.184 -0.927", "N -0.995 0.728 -3.076", "N -2.111 1.529 -0.122", "H 2.851 -2.657 1.512", "H 2.803 -2.211 -0.088", "H 1.640 0.731 2.434", "H 0.125 0.445 3.043", "H -1.644 -2.730 1.460", "H -0.568 -3.133 2.661", "H -1.318 1.605 -3.498", "H 1.939 1.999 -0.675", "H 0.845 3.192 -1.050", "H -1.740 0.040 -3.222", "H -0.193 0.414 -3.630", "H -2.703 1.005 0.523", "H -2.448 2.494 -0.171"], "the reactants' complex": ["N -2.306 -2.587 -0.208", "Ti -1.074 -0.703 0.099", "N 0.708 -2.307 -0.600", "N -0.386 -2.082 2.212", "N 0.616 0.504 0.749", "Ti 0.786 2.330 -0.335", "N -0.069 3.175 -1.850", "N -0.915 2.787 1.035", "N 2.050 1.040 -1.607", "F 3.127 -0.937 -0.033", "O 1.936 3.378 0.273", "O -1.199 -0.097 -1.516", "O -2.285 0.127 1.034", "H -2.531 -3.057 0.672", "H -1.848 -3.280 -0.803", "H 0.651 -2.494 -1.603", "H 0.679 -3.214 -0.132", "H 0.615 -1.970 2.381", "H -0.865 -1.743 3.049", "H 0.495 0.672 1.750", "H -0.807 2.754 -2.416", "H -1.445 3.617 0.766", "H -0.607 2.927 2.000", "H -1.558 1.976 1.042", "H 1.454 0.548 -2.277", "H 2.570 0.312 -1.070", "H 1.487 -0.034 0.661", "H 1.639 -1.891 -0.417", "H 2.717 1.584 -2.156", "H 0.127 4.112 -2.203", "H -0.564 -3.087 2.158", "H -3.199 -2.361 -0.654"], "saddle 1": ["N 0.970 -1.440 0.160", "Ti -1.219 -1.237 -0.784", "N -0.977 -3.499 -0.753", "N 0.479 -1.543 -2.786", "N -0.643 0.852 -0.983", "Ti 0.241 2.165 0.434", "N 2.089 1.779 0.011", "N -1.677 1.637 1.471", "N 0.761 2.657 2.519", "F 0.921 0.004 2.527", "O -0.033 3.671 -0.226", "O -2.008 -1.136 0.757", "O -2.474 -1.281 -1.988", "H 1.281 -2.397 0.335", "H 0.986 -0.937 1.070", "H -0.375 -3.854 -1.500", "H -1.885 -3.954 -0.872", "H 1.133 -0.762 -2.871", "H -0.025 -1.598 -3.673", "H -0.059 0.922 -1.821", "H 2.620 0.981 0.360", "H -1.848 0.623 1.318", "H -1.741 1.816 2.475", "H -2.459 2.135 1.038", "H 0.062 3.106 3.113", "H 1.636 3.172 2.621", "H -1.525 1.293 -1.261", "H -0.589 -3.846 0.127", "H 0.907 1.672 2.834", "H 2.719 2.397 -0.500", "H 1.052 -2.388 -2.722", "H 1.683 -1.010 -0.430"], "intermediate 1": ["N 2.659 0.079 -1.424", "Ti 1.353 -1.060 0.555", "N 2.761 -2.754 -0.019", "N 0.294 -1.887 -1.453", "N 0.042 0.617 0.184", "Ti -2.123 0.693 -0.031", "N -2.083 1.957 -1.536", "N -1.871 -0.185 2.071", "N -1.690 2.972 1.311", "F -3.895 1.060 0.662", "O -2.377 -0.752 -0.863", "O 2.516 -0.308 1.610", "O 0.332 -2.036 1.565", "H 2.995 0.982 -1.084", "H 2.104 0.273 -2.261", "H 3.237 -3.108 0.814", "H 3.494 -2.474 -0.674", "H 0.239 -2.906 -1.502", "H 0.677 -1.571 -2.345", "H 0.257 1.285 0.929", "H -1.866 2.951 -1.463", "H -2.729 -0.625 2.408", "H -1.126 -0.900 2.029", "H -1.599 0.508 2.771", "H -1.430 2.844 2.291", "H -2.557 3.515 1.309", "H 0.389 1.081 -0.658", "H 2.280 -3.552 -0.441", "H -0.970 3.566 0.894", "H -2.129 1.702 -2.522", "H -0.671 -1.535 -1.385", "H 3.487 -0.432 -1.741"], "held point 1": ["N -0.773 2.391 2.353", "Ti -0.521 0.259 0.981", "N -2.255 -0.132 2.525", "N 0.831 -0.124 3.034", "N 1.242 1.022 0.335", "Ti 1.089 -0.535 -3.006", "N 2.654 -1.222 -2.072", "N -0.942 0.381 -2.924", "N -0.109 -2.119 -2.069", "F 1.568 1.315 -3.006", "O 1.229 -1.105 -4.566", "O -0.421 -1.463 0.633", "O -1.586 0.945 -0.222", "H 0.042 2.965 2.130", "H -1.598 2.933 2.089", "H -2.795 -0.953 2.244", "H -2.912 0.649 2.577", "H 0.379 -0.687 3.758", "H 1.148 0.736 3.486", "H 2.116 0.535 0.537", "H 3.270 -1.963 -2.407", "H -1.692 -0.191 -3.320", "H -1.210 0.600 -1.936", "H -0.941 1.264 -3.439", "H -1.033 -2.274 -2.479", "H -0.250 -1.900 -1.048", "H 1.328 1.411 -0.605", "H -1.933 -0.307 3.479", "H 0.387 -3.010 -2.117", "H 2.813 -1.083 -1.073", "H 1.672 -0.634 2.756", "H -0.798 2.293 3.370"], "the products' complex": ["N 1.202 -1.861 -1.186", "Ti -0.784 -1.851 -2.202", "N -1.598 -1.456 0.131", "N -0.520 0.592 -1.746", "N -2.884 -1.172 -2.638", "Ti 1.295 0.730 1.732", "N -0.502 1.361 2.179", "N 2.667 0.683 3.128", "N 1.752 3.124 1.923", "F 1.886 1.118 -0.046", "O 0.976 -0.939 1.594", "O -1.143 -3.533 -2.024", "O -0.197 -1.627 -3.813", "H 1.165 -1.577 -0.192", "H 1.626 -2.789 -1.223", "H -2.235 -0.665 0.243", "H -0.798 -1.282 0.755", "H 0.332 0.809 -1.217", "H -1.296 1.005 -1.224", "H -3.522 -1.308 -1.851", "H -1.321 0.764 2.286", "H 3.050 1.499 3.606", "H 2.999 -0.160 3.595", "H -3.274 -1.697 -3.425", "H 1.188 3.658 1.259", "H 2.729 3.333 1.704", "H -2.938 -0.183 -2.894", "H -2.086 -2.280 0.484", "H 1.570 3.521 2.847", "H -0.734 2.304 2.492", "H -0.459 1.101 -2.630", "H 1.854 -1.224 -1.647"]}, "notes_on_the_results": {"doubts": ["The highest point of the climb is held point 1, and no saddle, so the barrier is only a rough one."]}, "run_times": ["search by a learned potential (OrbMol-v2) plus a model of solvation (32 atoms): 1,010 s on 32 vCPUs (Intel Xeon).", "convergence of saddles, with the descents to their ends, by B3LYP-D4 in C-PCM water, in PySCF, 3 runs (32 atoms): 1,250 to 1,806 s each on 16 vCPUs (AMD EPYC, Intel Xeon).", "relaxation of the lowest candidates by B3LYP-D4 in C-PCM water, in PySCF, 5 runs (32 atoms): 556 to 1,173 s each on 16 vCPUs (AMD EPYC, Intel Xeon).", "search by a learned potential (OrbMol-v2) plus a model of solvation, 12 runs (10 to 32 atoms): 29 to 1,621 s each on 16 vCPUs (AMD EPYC, Intel Xeon).", "vibrations by B3LYP-D4 in C-PCM water, in PySCF, 6 runs (32 atoms): 910 to 1,699 s each on 32 vCPUs (AMD EPYC, Intel Xeon).", "def2-TZVPD single points in PySCF, in four functionals in SMD water, and in ωB97M-V also in C-PCM and a vacuum, 8 runs (32 atoms): 1,066 to 1,747 s each on 8 vCPUs (AMD EPYC, Intel Xeon).", "relaxation of the lowest candidates by B3LYP-D4 in C-PCM water, in PySCF, 3 runs (22 atoms): 422 to 673 s each on 8 vCPUs (AMD EPYC).", "vibrations by B3LYP-D4 in C-PCM water, in PySCF, 3 runs (22 atoms): 605 to 843 s each on 16 vCPUs (AMD EPYC, Intel Xeon).", "def2-TZVPD single points in PySCF, in four functionals in SMD water, and in ωB97M-V also in C-PCM and a vacuum, 9 runs (2 to 22 atoms): 11 to 922 s each on 4 vCPUs (AMD EPYC, Intel Xeon).", "relaxation of the lowest candidates by B3LYP-D4 in C-PCM water, in PySCF, 6 runs (2 to 13 atoms): 12 to 206 s each on 4 vCPUs (AMD EPYC, Intel Xeon).", "vibrations by B3LYP-D4 in C-PCM water, in PySCF, 6 runs (2 to 13 atoms): 7 to 375 s each on 4 vCPUs (AMD EPYC, Intel Xeon).", "search by a learned potential (OrbMol-v2) plus a model of solvation (2 atoms): 11 s on 4 vCPUs (AMD EPYC)."]}